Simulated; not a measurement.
{"formula": "BaPt2In2", "space_group": "C2/c", "property": "plasma frequency and Fermi velocity", "method": {"name": "r²SCAN", "program": "The DFT code and BoltzTraP2 26.3.1", "known_error": "In our tests on 28 metals, its plasma frequencies missed the measured ones by 13% in the median and were mostly too high, most of all in the magnets Fe and FeSn, at 1.7 and 2.6 times the measured."}, "notes": ["BoltzTraP2 interpolated the bands from 1707 irreducible k-points. The sums over the Fermi surface are at 300 K, without spin–orbit coupling. The plasma frequency is Drude's, unscreened. All electrons are taken to have one mean free path λ, which isn't calculated. Correlations that make electrons heavier are left out."], "values": {"plasma_frequency_eV": 3.69, "rms_fermi_velocity_1e5_m_per_s": 5.32, "resistivity_times_mean_free_path_1e-16_ohm_m2": 20.4, "lowest_plasma_frequency_eV": 3.04, "highest_plasma_frequency_eV": 4.39, "resistivity_times_mean_free_path_along_best_axis_1e-16_ohm_m2": 15.3, "resistivity_times_mean_free_path_along_worst_axis_1e-16_ohm_m2": 27.4}, "structure": {"cell": {"a": 12.511, "b": 6.193, "c": 8.335, "beta": 127}, "sites": [["Ba", "4e", 0, 0.137, 0.25], ["Pt", "8f", 0.0784, 0.3683, 0.9643], ["In", "8f", 0.2004, 0.3619, 0.7818]], "relaxed_in": "r²SCAN", "starting_structure": "a guess, made by putting other elements into another crystal's structure, and relaxing or resizing it with learned potentials"}, "ground_state": {"method": "r²SCAN", "program": "dft", "energy_above_hull_meV_per_atom": 9, "magnetic_order": "none"}, "notes_on_the_results": {"notes": ["The plasma frequency is 4.39 eV at 16° from the normal to the bc plane, 3.51 at 16° from c and 3.04 along b, with a root mean square of 3.69. On their own k-mesh, these sums have 0.47 states per eV and atom at the Fermi level.", "The resistivity times λ is 15.3 × 10⁻¹⁶ Ω m² at 19° from the normal to the bc plane, 22.2 at 19° from c and 27.4 along b, with a harmonic mean of 20.4.", "The remaining notes are on the crystal's structure and ground state.", "Another structure of this formula, one from the Materials Project in space group I4/mmm, lies 7 meV per atom below the crystal."]}, "run_times": {"this_property": ["r²SCAN single point with band energies, 8 runs (10 atoms, 192 k-points): from 17 s (bands at 86 k-points) to 37 s (bands at 320 k-points) on 16 vCPUs, summing to 3.8 min.", "BoltzTraP2, band interpolation and Boltzmann transport, 4 runs (10 atoms, 5 bands): from 4 s (86 irreducible k-points) to 14 s (1,707 irreducible k-points) on 4 vCPUs (AMD EPYC), summing to 27 s.", "Together these used 62 vCPU-minutes."]}}